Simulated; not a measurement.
{"fragment": "CH2N", "formula": "CH2N", "face": "NiAl(110)", "about": "Part of a network of reactions for the thermal atomic layer deposition of NiAl on itself. The slab was cut from the crystal at rev-vdW-DF2's lattice (a = 2.881 Å), and is 6.2 Å thick, with its lowest 50% of atoms held and Al and Ni outermost. In rev-vdW-DF2 it had the lowest surface energy of 8 endings of 5 low-index faces that aren't polar, each in its smallest cell, at chemical potentials midway between those of the film's equilibria with its two neighbouring solids. In rev-vdW-DF2's tests of this slab with Cl, CO and an adatom, a finer k-mesh than the energies' moved an energy of adsorption by up to 0.02 eV (1.2%), a wider cell (where the site was the same) by 0.01 eV (1.1%), and more held layers by 0.04 eV (2.9%), where the percentages are of those energies' mean size.", "method": "Plane-wave PAW DFT. rev-vdW-DF2 made the structures and vibrations, from starts that learned potentials proposed, and r²SCAN+rVV10, optB88-vdW and RPBE are single points on those structures. optB88-vdW is close kin to rev-vdW-DF2, so their agreement shows little, and RPBE has no dispersion, so it binds large fragments too weakly. A star marks what is adsorbed. Each fragment is alone in its cell on a clean face, where a film that grows is crowded and rough. Energies are electronic, with no zero-point energy unless they say so. The slab is Al32Ni32, with its lowest 32 atoms held, in a cell of 0.94 nm² by 22.5 Å, with a dipole correction. Its k-mesh is 2×2 shifted for structures and 3×3 for energies, which are extrapolated from a Gaussian smearing of 0.2 eV. Each energy had a search for lower electronic states. rev-vdW-DF2's also tested for a magnet, and the other methods have spin only where it found one. Free molecules and solids were relaxed in rev-vdW-DF2 too, in cells and meshes of their own, and each method has one cutoff for them and the slab. Atoms count as bonded within 1.22 times the sum of their covalent radii plus 0.1 Å, and hollows of different stacking aren't told apart. Wavenumbers are with the slab held still, so by the reduced mass the stretch of a bond to one of its atoms is too low, by up to about half where that atom is much the lighter.", "search": "The learned potential PET-MAD relaxed 40 starts, which were made by docking it at random sites. It then tried 16 changes to the lowest. Another learned potential relaxed 96 more starts. DFT relaxed 3 of the proposed structures.", "known_errors": ["Against 9 binding energies of H, O and small molecules on Ru, Rh and Ir, derived from measurements, the mean absolute error was 0.33 eV (29% of the mean size) in rev-vdW-DF2, 0.49 (43%) in r²SCAN+rVV10, 0.33 (29%) in optB88-vdW and 0.29 (25%) in RPBE. In rev-vdW-DF2, all of them were too strong. RPBE's error is mostly that of NH₃ and two alkanes, which it binds too weakly or not at all. In rev-vdW-DF2, 7 differences between them of over 0.2 eV (0.61 on average) were 25% off, and 100% had the right sign. So rev-vdW-DF2 missed our pass mark (0.2 eV and 25%, with differences under 50% off and 85% right in sign). Trends between faces are barely tested. No measured case had a halogen, a precursor or a large ligand, or was on Mo or a compound.", "A random 75 early fragments were searched again, about three times as hard and from another seed. In rev-vdW-DF2 that found a state over 0.1 eV lower (3% of a mean formation energy) in 6 of them, by at most 0.8 eV. The larger ones among them had had about 50 to 65 starts on PET-MAD, where later ones have 112."], "formation_energy_eV": {"reaction": "CH4(g) + NH3(g) → CH2N* + 2.5 H2(g)", "rev-vdW-DF2": 1.21, "r²SCAN+rVV10": 1.32, "optB88-vdW": 1.12, "RPBE": 2.02, "range": "0.90 eV, 63% of their mean size (0.20 eV without RPBE)", "signs": "agree"}, "in_rev-vdW-DF2": {"bonded": "C to 1 Ni; N to 2 Al and 1 Ni", "bonds_to_the_slab_Å": {"C1–Ni(s)": [2.09], "N4–Al(s)": [1.94, 1.94], "N4–Ni(s)": [1.98]}, "own_bonds_Å": {"C1–H2": 1.1, "C1–H3": 1.1, "C1–N4": 1.36}, "bader_charge_e": -1.22, "bader_charges_e": {"C1": 0.36, "H2": 0.04, "H3": 0.04, "N4": -1.67}, "work_function_eV": {"clean": 4.89, "with_it": 4.51}, "d_band_centre_of_the_bonded_atoms_when_clean_eV": -1.53, "largest_move_of_a_slab_atom_Å": 0.19, "wavenumbers_cm-1": "179 244 357 434 454 690 897 1129 1246 1458 2974 3064", "poses_and_their_eV_above_it_on_the_structures_mesh": [["C to 1 Ni; N to 2 Al and 1 Ni", 0.0], ["C to 1 Ni; N to 1 Al and 2 Ni", 0.16], ["N to 1 Al and 1 Ni", 0.42]], "structure_Å": "C1 0.00 0.00 1.94; H2 0.79 0.58 2.43; H3 -0.29 -0.94 2.43; N4 -0.89 0.63 1.14; Ni(s) 0.37 -0.26 -0.10; Al(s) -2.30 -0.15 0.05; Al(s) -0.62 2.22 0.05"}, "run_times": ["a search for a fragment's poses with the learned potential PET-MAD (68 atoms): 111 s on 16 vCPUs (AMD EPYC).", "relaxations with a learned potential, and not DFT (68 atoms): 15 s on one shared H100.", "rev-vdW-DF2 relaxation of a slab, 4 runs (64 to 68 atoms): 23 to 62 s each on 16 vCPUs (AMD EPYC).", "rev-vdW-DF2 single point on a slab, with a search for lower electronic states, 3 runs (64 to 68 atoms): 11 to 160 s each on 16 vCPUs (AMD EPYC).", "r²SCAN+rVV10 single point on a slab, with a search for lower electronic states, 2 runs (64 to 68 atoms): 71 to 81 s each on 16 vCPUs (AMD EPYC).", "optB88-vdW single point on a slab, with a search for lower electronic states, 2 runs (64 to 68 atoms): 18 to 86 s each on 16 vCPUs (AMD EPYC, Intel Xeon).", "RPBE single point on a slab, with a search for lower electronic states, 2 runs (64 to 68 atoms): 17 to 28 s each on 16 vCPUs (AMD EPYC).", "rev-vdW-DF2 force constants of an adsorbate by finite differences in the DFT code (68 atoms): 227 s on 16 vCPUs (AMD EPYC)."]}